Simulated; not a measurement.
{"formula": "K3Tl3CdF8", "space_group": "R-3m", "property": "orbital make-up of the electronic states", "method": {"name": "r²SCAN, with Löwdin's projections of the states", "program": "our DFT code", "known_error": "In our tests on 61 crystals, our DFT code and VASP agreed within 0.05 eV on a centre and 1 point on a share nine times in ten, but another choice of orbitals often changes a share by 10 to 60% of itself, and typically moves a centre by 0.1 eV, or by 0.3 for an early metal's d and 0.7 for a metal's p."}, "notes": ["Our DFT code projects the states on free atoms' orbitals, made orthogonal by Löwdin's method, and our own script averages over energy, so counts and shares are approximate.", "A shell's centre is the mean energy of the middle 80% of its filled states, over all its element's atoms, and its marks are the means around their 10% and 90% points. Its count includes its share of the bonds, so a formally empty shell has one too.", "What a shell has below the lowest energy that is counted, as in the 2s bands of N, O and F, is left out, so its count can be short.", "In our tests against measurement (in arXiv:1505.05245 and arXiv:2007.11150), r²SCAN put the d states of Zn and Cd 1.6 to 3.2 eV too high.", "Energies are from the valence-band top, and states are counted down to −12 eV, or −17 for K 3p, Tl 6s and Cd 4d. A shell may have gaps between its marks, so its centre is a mean and needn't be a level. Weight in a distant band can pull a mark far out, and the centre too.", "The shares of the highest filled and the lowest empty state are means over any states that are degenerate with them. Those within 0.3 eV can differ, since a flatter band nearby can outweigh that state.", "The rest of the states lies in shells that aren't named, such as most elements' outer s, or in no orbital, as between the atoms. Most metals' empty p shells aren't projected on, so their neighbours' counts and shares take in part of that weight.", "These states are calculated without spin–orbit coupling, which would split Tl 6p.", "The remaining notes are on the crystal's structure and ground state.", "Without spin–orbit coupling, the gap in r²SCAN of a halide of Tl or Pb is typically about 10% too narrow.", "With spin–orbit coupling a gap in r²SCAN is usually too narrow, so it needn't be nearer the real one than the gap without."], "structure": {"cell": {"a": 7.546, "c": 18.98}, "sites": [["K", "9d", 0.5, 0, 0.5], ["Tl", "9e", 0.5, 0, 0], ["Cd", "3b", 0, 0, 0.5], ["F", "6c", 0, 0, 0.2439], ["F", "18h", 0.1423, 0.8577, 0.567]], "relaxed_in": "r²SCAN", "starting_structure": "a calculated one from the Alexandria database"}, "values": {"filled_shells": {"K 3p": {"electrons_per_atom": 6.0, "centre_eV": -11.05, "lower_mark_eV": -11.2, "upper_mark_eV": -10.9}, "Tl 6s": {"electrons_per_atom": 1.8, "centre_eV": -2.4, "lower_mark_eV": -4.3, "upper_mark_eV": -0.1}, "Tl 6p": {"electrons_per_atom": 0.5, "centre_eV": -2.65, "lower_mark_eV": -4.9, "upper_mark_eV": -1.5}, "Cd 4d": {"electrons_per_atom": 10.0, "centre_eV": -5.68, "lower_mark_eV": -5.9, "upper_mark_eV": -3.4}, "F 2p": {"electrons_per_atom": 5.7, "centre_eV": -2.13, "lower_mark_eV": -3.5, "upper_mark_eV": -1.0}}, "shares_within_0.3_eV_of_the_valence_band_top_percent": {"F 2p": 52, "Tl 6s": 45, "Tl 6p": 1, "the rest": 2}, "shares_within_0.3_eV_of_the_conduction_band_bottom_percent": {"Tl 6p": 78, "F 2p": 10, "Tl 6s": 1, "the rest": 11}, "shares_of_the_highest_filled_state_percent": {"F 2p": 51, "Tl 6s": 48, "the rest": 1}, "shares_of_the_lowest_empty_state_percent": {"Tl 6p": 75, "F 2p": 15, "the rest": 11}}, "ground_state": {"method": "r²SCAN", "program": "our DFT code", "energy_above_hull_meV_per_atom": 32, "magnetic_order": "none"}, "notes_on_the_results": {"notes": ["The highest energy at which K 3p holds most of the states is −10.91 eV, and the next band begins 1.60 eV above that."]}, "run_times": {"this_property": ["Our DFT code, r²SCAN single point with density of states (15 atoms, 4×4×4 k-mesh, 9×9×9 k-mesh for the density of states): 10 s on 16 vCPUs (AMD EPYC)."]}}